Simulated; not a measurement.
{"formula": "Tl2LaCeSe4", "space_group": "P2/m", "property": "refractive index and optical absorption", "method": {"name": "r²SCAN+rVV10 by independent particles, moved to HSE06's gap, without excitons, local fields, phonons or spin–orbit coupling", "program": "dft", "known_error": "We have no test on magnets, and in our tests on 54 other crystals with direct gaps over 1.2 eV, it missed the refractive index measured below the gap by 3% on average."}, "notes": ["Spin–orbit coupling, which is left out, splits a partly filled f shell, and may change the gap and this spectrum markedly.", "The onsets share the error of HSE06's gap. We have no test on such magnets, and in our tests on 44 magnetic insulators of 3d metals HSE06 missed the measured gap by 0.7 eV on average.", "Coordinates of k are in the reciprocal axes of the conventional cell.", "The remaining notes are on the crystal's structure and ground state.", "r²SCAN leaves the 4f electron of trivalent Ce at the Fermi level, which can make an insulator a metal. A partly filled 4f shell has several states in r²SCAN, and a calculation can end in one that is up to 0.1 eV per atom above the lowest.", "r²SCAN+rVV10 can choose the wrong magnetic order, or give one to a crystal that really has none."], "caution": "Some of these results are doubtful; see the notes after them.", "values": {"refractive_index_at_long_wavelengths": 2.49, "electronic_permittivity": 6.22, "refractive_index_at_589_nm": 2.64, "birefringence_at_long_wavelengths": 0.005, "birefringence_at_589_nm": 0.005, "abbe_number": null, "onset_of_direct_absorption_at_1_per_μm_eV": 3.61, "onset_above_band_gap_eV": 1.59, "onset_of_direct_absorption_at_10_per_μm_eV": 4.24, "direct_absorption_at_589_nm_per_μm": 0, "efficiency_of_an_ideal_solar_cell_0.5_μm_thick_by_direct_absorption_percent": 6.0}, "structure": {"cell": {"a": 7.555, "b": 4.362, "c": 8.016, "beta": 108.31}, "sites": [["Tl", "1a", 0, 0, 0], ["Tl", "1e", 0.5, 0.5, 0], ["La", "1f", 0, 0.5, 0.5], ["Ce", "1g", 0.5, 0, 0.5], ["Se", "2m", 0.2406, 0, 0.7144], ["Se", "2n", 0.2646, 0.5, 0.2866]], "relaxed_in": "r²SCAN+rVV10", "starting_structure": "a calculated one from the Alexandria database"}, "ground_state": {"method": "r²SCAN+rVV10", "program": "dft", "energy_above_hull_meV_per_atom": 0, "magnetic_order": "ferromagnetic", "kind_of_order_is_decided_in_this_method": false}, "notes_on_the_results": {"notes": ["Every transition is moved up by 1.30 eV, which makes the least direct gap 2.22 eV, as in HSE06. The band gap in HSE06 is 2.02 eV, and without a phonon or the flip of a spin nothing is absorbed between the two.", "The transition across r²SCAN+rVV10's least direct gap, at the zone-boundary point k = (0, 0.5, 0.5), is forbidden or nearly so: its Kane energy 2|p|²/m is under 0.01 eV. The first transition at that point whose mean Kane energy is 1 eV or more lies 2.33 eV higher.", "Direct absorption that is under 1 per μm, but can still matter in a thick piece, begins at the least direct gap of 2.22 eV.", "Some polarisation reaches 1 per μm at 2.37 eV, but from 2.78 to 3.06 eV none does, and only at 3.74 eV do they all. The first polarisation lies along b and the last perpendicular to the ab plane, 90° apart. In between, the strongest absorption falls back to 0.22 per μm, at 2.54 eV.", "Up to 9 eV, the mean ε₂, smoothed by 0.1 eV, has a peak of 14 at 6.0 eV.", "The mean index rises by 0.1066 from 656 to 486 nm, for an Abbe number of 15.4, which doesn't count, since the crystal absorbs at or near those wavelengths.", "Sunlight (AM1.5G) offers 14.1 mA/cm² above the band gap of 2.02 eV, of which a film 500 nm thick on a mirror, with no reflection at its front, absorbs 3.9 by direct transitions. With only the radiative loss of a perfect absorber with that gap, a film's efficiency would be 6.0%. That is as uncertain as the absorption near the edge.", "The shift exceeds the gap that it corrects, so the strength of the absorption near the edge is uncertain. Where that absorption is strong, the index is uncertain too, even at long wavelengths. In a magnet one shift for all transitions is crude, and those within an ion's own shell, which colour many such crystals, are missing. With Tl, spin–orbit coupling could lower the edge by anything from almost nothing to about 1.2 eV, and no value from this spectrum is corrected for that. If p, d or f levels of Tl form a band edge, spin–orbit coupling mixes them, which can brighten a weak or forbidden transition, though not one that parity forbids, and can shrink the spread between polarisations. r²SCAN+rVV10 misplaces the f levels of La and Ce, so the transitions from or to them are unreliable.", "A weaker band lies below the main absorption, and the onset at 1 per μm may be either's.", "The remaining notes are on the crystal's structure and ground state.", "The magnetic order is undecided, since the lowest states are too close to rank with confidence.", "The magnetic order is in doubt, since the runs that ranked the orders may have filled the orbitals differently.", "Beside the open 4f shell of trivalent Ce, the gap in r²SCAN+rVV10 usually opens at the 4f levels, and one of this size was typically a third of HSE06's in our tests."]}, "run_times": {"this_property": ["HSE06 single point with band energies (8 atoms, 45 k-points, bands at 7 k-points, spin-polarised): 2.6 min on 16 vCPUs (AMD EPYC).", "r²SCAN+rVV10 single point with independent-particle optics, 2 runs (8 atoms, 144 k-points, spin-polarised): 97 s (1 k-point for the optics, 38 empty bands) and 5.0 min (69 empty bands, k·p interpolation between the k-points) on 16 vCPUs.", "Together these used 2.4 vCPU-hours."]}}